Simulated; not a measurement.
{"formula": "BaPdSn3", "space_group": "I4mm", "property": "surface energy and work function", "of": {"face": "(1 1 2)", "terminations": ["Pd, with BaSn2 at 0.89 Å beneath it as cut", "Sn, with BaSn2 at 0.52 Å beneath it as cut"]}, "method": {"name": "r²SCAN on a slab", "program": "dft", "known_error": "In our r²SCAN tests, work functions were 0.2 eV too low on average and up to 0.7 (37 faces of 16 crystals), and five elements' mean surface energies within 21% of measurement; compounds' are untested."}, "notes": ["The surface stress is rough: in our test on one face of a metal, it went from 0.8 to 1.9 N/m with the mesh and the thickness.", "The cut breaks 13.0 Ba–Sn (3.63 to 3.74 Å), 8.7 Sn–Sn (3.07 to 3.49 Å), 6.5 Ba–Pd (3.87 to 3.93 Å) and 4.3 Pd–Sn (2.71 Å) bonds per nm², for the two new faces together.", "The slab's two sides differ, so its energy and stress are their means, and any pair of numbers is in the order of the terminations.", "The slab is bare and stoichiometric. A learned potential (PET-OMat) chose its cut and starting positions, from which r²SCAN relaxed it, with its middle held. A reconstruction may have been missed, and no other thickness was tried.", "The values leave out spin–orbit coupling."], "structure": {"cell": {"a": 4.934, "c": 11.221}, "sites": [["Ba", "2a", 0, 0, 0], ["Pd", "2a", 0, 0, 0.3501], ["Sn", "2a", 0, 0, 0.5879], ["Sn", "4b", 0, 0.5, 0.2503]], "relaxed_in": "r²SCAN", "starting_structure": "a calculated one from the Materials Project", "slab": {"atoms": 25, "thickness_A": 14.8, "surface_cell": {"a": 6.61, "b": 6.98, "gamma": 90.0}}}, "values": {"mean_surface_energy_J_per_m2": 0.63, "work_function_eV": [3.64, 3.76], "mean_tensile_surface_stress_averaged_over_directions_N_per_m": 0.4, "outer_atoms_move_out_from_slab_middle_A": [{"Pd": -0.71}, {"Sn": -0.11}]}, "ground_state": {"method": "r²SCAN", "program": "dft", "energy_above_hull_meV_per_atom": 0, "magnetic_order": "none"}, "run_times": {"this_property": ["The learned potential PET-OMat, first guess at the structure, which DFT may not use (5 atoms): 9 s on 4 vCPUs (AMD EPYC).", "The learned potential PET-OMat, screening and relaxations of candidate slabs, 3 runs (at most 112 atoms): from 28 s (1 face) to 2.3 min (12 faces) on 16 vCPUs (AMD EPYC), summing to 3.2 min.", "r²SCAN relaxation in a fixed cell, 5 runs (cell with vacuum): from 40 s (15 atoms, 64 k-points, 4 steps) to 12 min (30 atoms, 24 k-points, 4 steps) on 16 vCPUs (AMD EPYC), summing to 23 min.", "r²SCAN single point, 6 runs: from 58 s (10 atoms, 768 k-points) to 3.9 min (30 atoms, 64 k-points, cell with vacuum) on 16 vCPUs (AMD EPYC), summing to 11 min.", "r²SCAN single point, 4 runs: from 1.9 min (15 atoms, 121 k-points, cell with vacuum) to 4.1 min (5 atoms, 1,584 k-points) on 4 vCPUs (AMD EPYC), summing to 11 min.", "Together these used 11 vCPU-hours.", "These runs were for 5 cuts of its faces together."]}}